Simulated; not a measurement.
{"formula": "Ca2PuO5", "space_group": "C2/c", "property": "effective masses", "method": {"name": "r²SCAN without spin–orbit coupling or phonons, as the bare bands' conductivity masses, averaged over each edge's carriers at 300 K", "program": "The DFT code and BoltzTraP2 26.3.1"}, "notes": ["A carrier's mass is the harmonic mean over directions.", "The distance to the next band is the least at one k-point, among the states within 0.1 eV of the edge.", "The moments are held in their order, which a real crystal may have lost at 300 K. Another order, even of nearly the same energy, can halve or double a heavy mass.", "Values are capped at 50 mₑ. A heavier mass is only rough, and the interpolation's noise can make it far too light.", "In reality an actinide's 5f bands are much changed by spin–orbit coupling and by correlation, which are left out, so the figures for any edge that is made of them are only a rough guide.", "The remaining notes are on the crystal's structure and ground state.", "A partly filled 5f shell has several states in r²SCAN, and a calculation can end in one that is up to 0.1 eV per atom above the lowest, with another gap and another ranking of the magnetic orders.", "r²SCAN puts the filled 5f levels of plutonium too high and the empty ones too low, so the real gap may be much wider than r²SCAN's, as it was by 1.5 to 2 eV in our tests of three dioxides.", "With spin–orbit coupling a gap in r²SCAN is usually too narrow, so it needn't be nearer the real one than the gap without.", "r²SCAN can choose the wrong magnetic order, or give one to a crystal that really has none."], "caution": "Some of these results are doubtful; see the notes after them.", "values": {"electron_mass_mₑ": 30, "electron_masses_by_direction_mₑ": {"at 13° from the normal to the bc plane": 18, "along b": 27, "at 13° from c": "over 50"}, "electron_density_of_states_mass_mₑ": 12, "effective_density_of_conduction_states_at_300_K_per_cm3": 1.1e+21, "distance_to_the_next_conduction_band_of_its_spin_eV": 0.0, "hole_mass_mₑ": "over 50", "hole_masses_by_direction_mₑ": {"along b": "over 50", "at 6° from c": "over 50", "at 6° from the normal to the bc plane": "over 50"}, "hole_density_of_states_mass_mₑ": 31, "effective_density_of_valence_states_at_300_K_per_cm3": 4.3e+21, "distance_to_the_next_valence_band_of_its_spin_eV": 0.0}, "structure": {"cell": {"a": 11.896, "b": 5.602, "c": 7.928, "beta": 114.94}, "sites": [["Ca", "8f", 0.1368, 0.4985, 0.257], ["Pu", "4a", 0, 0, 0], ["O", "4e", 0, 0.1886, 0.25], ["O", "8f", 0.0705, 0.3084, 0.9597], ["O", "8f", 0.1664, 0.1406, 0.6441]], "relaxed_in": "r²SCAN", "starting_structure": "a calculated one from the Alexandria database"}, "ground_state": {"method": "r²SCAN", "program": "dft", "energy_above_hull_meV_per_atom": 21, "magnetic_order": "antiferromagnetic"}, "notes_on_the_results": {"notes": ["Electrons: 18.5 mₑ at 13° from the normal to the bc plane, 26.6 along b and 120 at 13° from c, with a harmonic mean of 30.0. Their density-of-states mass, with all bands and valleys, is 12.5 mₑ. At the edge's own wavevector, the next band of its spin lies 0.09 eV higher. Among the states within 0.1 eV of the edge, that vertical distance falls to zero.", "Holes: 71 mₑ along b, 160 at 6° from c and 450 at 6° from the normal to the bc plane, with a harmonic mean of 130. Their density-of-states mass, with all bands and valleys, is 30.9 mₑ. Two bands of one spin meet at the edge, to within 5 meV.", "The gap of these bands, 1.12 eV, is well under HSE06's, 2.97, so their edges may be other states than the real ones, or have other shapes.", "The magnetic cell is twice as large as the crystal's primitive cell. That folds the bands, so the next band can be the same one, brought from another wavevector.", "A check of the slopes at some points suggests that the interpolation makes the electrons about 10% too light.", "The remaining notes are on the crystal's structure and ground state.", "The crystal lies 21 meV per atom above another structure of this formula, one built by analogy in space group P2_1/c.", "The ground state's moments on plutonium are the spins alone, without the orbital moments that spin–orbit coupling brings. The real moments on plutonium, and their order, may be quite different, or they may vanish.", "The ground state's band edges weren't searched for again with spin–orbit coupling, so its gap with that may be too wide."], "on_the_method": {"known_error": "We have no test on magnets or on bands as narrow as its electrons' and holes', whose masses depend strongly on the functional, and whose real carriers often hop as small polarons."}}, "run_times": {"this_property": ["r²SCAN single point with band energies, 5 runs (32 atoms, 96 k-points, spin-polarised): from 2.5 min (bands at 1 k-point) to 9.6 min (bands at 320 k-points) on 16 vCPUs, summing to 25 min.", "BoltzTraP2, band interpolation and Boltzmann transport (32 atoms, 16 bands, 44 irreducible k-points): 5 s on 4 vCPUs (Intel Xeon).", "Together these used 6.7 vCPU-hours."]}}